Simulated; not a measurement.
{"formula": "Li4FeRuO6", "space_group": "C2", "property": "effective masses", "method": {"name": "r²SCAN+U without spin–orbit coupling or phonons, as the bare bands' conductivity masses, averaged over each edge's carriers at 300 K", "program": "The DFT code and BoltzTraP2 26.3.1"}, "notes": ["A carrier's mass is the harmonic mean over directions.", "The distance to the next band is the least at one k-point, among the states within 0.1 eV of the edge.", "The moments are held in their order, which a real crystal may have lost at 300 K. Another order, even of nearly the same energy, can halve or double a heavy mass.", "Values are capped at 50 mₑ. A heavier mass is only rough, and the interpolation's noise can make it far too light.", "These masses can depend strongly on the U, and with the same U two codes differed by a quarter in one of our tests. Real carriers in such a crystal may hop as small polarons, which are left out.", "The remaining notes are on the crystal's structure and ground state.", "r²SCAN+U can choose the wrong magnetic order, or give one to a crystal that really has none."], "caution": "Some of these results are doubtful; see the notes after them.", "structure": {"cell": {"a": 5.096, "b": 8.797, "c": 5.078, "beta": 109.84}, "sites": [["Li", "2a", 0, 0, 0], ["Li", "2a", 0, 0.3205, 0], ["Li", "2a", 0, 0.6563, 0], ["Li", "2b", 0, 0.1594, 0.5], ["Fe", "2b", 0, 0.8263, 0.5], ["Ru", "2b", 0, 0.4923, 0.5], ["O", "4c", 0.2267, 0.6558, 0.7347], ["O", "4c", 0.2406, 0.4863, 0.2707], ["O", "4c", 0.2468, 0.3377, 0.7319]], "relaxed_in": "r²SCAN+U (U = 2.5 eV on Fe)", "starting_structure": "a calculated one from the Open Quantum Materials Database"}, "values": {"electron_mass_mₑ": 3.2, "electron_masses_by_direction_mₑ": {"along b": 2.1, "along a": 2.1, "normal to the ab plane": "over 50"}, "electron_density_of_states_mass_mₑ": 9.0, "effective_density_of_conduction_states_at_300_K_per_cm3": 6.8e+20, "distance_to_the_next_conduction_band_of_its_spin_eV": 0.24, "hole_mass_mₑ": 5.9, "hole_masses_by_direction_mₑ": {"at 13° from [10−1]": 3.6, "at 13° from [101]": 5.2, "along b": 24}, "hole_density_of_states_mass_mₑ": 8.7, "effective_density_of_valence_states_at_300_K_per_cm3": 6.5e+20, "distance_to_the_next_valence_band_of_its_spin_eV": 0.0}, "ground_state": {"method": "r²SCAN+U", "program": "dft", "energy_above_hull_meV_per_atom": 1, "magnetic_order": "antiferromagnetic"}, "notes_on_the_results": {"notes": ["Electrons: 2.15 mₑ along b, 2.15 along a and 570 normal to the ab plane, with a harmonic mean of 3.21. Their density-of-states mass, with all bands and valleys, is 9.02 mₑ. At the edge's own wavevector, the next band of its spin lies 0.41 eV higher. Among the states within 0.1 eV of the edge, that vertical distance falls to about 0.24 eV.", "The gap of these bands, 1.38 eV, is well under HSE06's, 2.52, but HSE06 can overstate the gaps of such compounds, so either may be the nearer.", "The magnetic cell is twice as large as the crystal's primitive cell. That folds the bands, so the next band can be the same one, brought from another wavevector.", "The remaining notes are on the crystal's structure and ground state.", "The crystal has moments on Ru, which has no U, and in our tests on such compounds the gap in r²SCAN+U was typically a third of HSE06's.", "The ground state leaves out spin–orbit coupling, which is strong on Ru, and can change or remove the moments, and with them the order and any gap."], "on_the_method": {"known_error": "We have no test on magnets or on bands as narrow as its electrons' and holes', whose masses depend strongly on the functional and the U, and whose real carriers often hop as small polarons."}}, "run_times": {"this_property": ["r²SCAN+U single point with band energies, 4 runs (24 atoms, 225 k-points, spin-polarised): from 18 s (bands at 78 k-points) to 2.0 min (bands at 302 k-points) on 16 vCPUs, summing to 5.4 min.", "BoltzTraP2, band interpolation and Boltzmann transport (24 atoms, 16 bands, 344 irreducible k-points): 13 s on 4 vCPUs (AMD EPYC).", "Together these used 88 vCPU-minutes."]}}